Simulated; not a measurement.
{"formula": "Ga2S3", "space_group": "Cc", "property": "relaxed structure and ground state", "method": {"name": "LAK", "program": "VASP 6.6.1", "in_general": "The crystal is relaxed with density functional theory in VASP, a plane-wave PAW code, using LAK, a meta-GGA functional, with spin. DFT starts from a learned potential's guess (PET-MAD or PET-OMat) where that lies near the starting structure, and from the starting structure too where the guess goes far. A few collinear magnetic orders are tried wherever a moment survives, and the relaxation keeps the starting symmetry unless such an order lowers it. All this is at 0 K, for perfectly ordered crystals, without zero-point energy, spin–orbit coupling, a Hubbard U or long-range dispersion forces. VASP gives the energies, forces and stresses, and our own optimiser moves the atoms and the cell, with the stress corrected for the finite cutoff."}, "values": {"volume_Å3_per_atom": 22.7, "density_g_per_cm3": 3.45, "formation_energy_eV_per_atom": -0.88, "band_gap_eV": 2.53, "least_direct_gap_eV": 2.53, "magnetic_order": "none"}, "structure": {"cell": {"a": 11.391, "b": 6.516, "c": 7.153, "beta": 121.25}, "sites": [["Ga", "4a", 0, 0.069, 0], ["Ga", "4a", 0.1603, 0.4003, 0.4918], ["S", "4a", 0.0332, 0.4137, 0.1097], ["S", "4a", 0.2009, 0.0872, 0.6317], ["S", "4a", 0.3642, 0.4174, 0.118]], "relaxed_in": "LAK", "starting_structure": "a measured one from the Crystallography Open Database", "before_relaxation": {"space_group": "Cc", "cell": {"a": 11.107, "b": 6.395, "c": 7.021, "beta": 121.17}, "sites": [["Ga", "4a", 0, 0.0679, 0], ["Ga", "4a", 0.1581, 0.4023, 0.4905], ["S", "4a", 0.0262, 0.416, 0.1072], ["S", "4a", 0.2053, 0.0861, 0.6318], ["S", "4a", 0.3625, 0.4075, 0.1157]]}}, "measured": ["Measured at 294 K: a = 11.107 Å, b = 6.395 Å, c = 7.021 Å and β = 121.17° (Zeitschrift für Kristallographie - New Crystal Structures 216, 327, 2001; COD 8101056). The relaxed volume is 6.4% larger. In the measured cell, the relaxed fractional coordinates put every atom within 0.07 Å of its measured place."], "notes_on_the_results": {"notes": ["Relaxed Ga₂S₃: space group Cc, 10 atoms in the primitive cell, 22.70 Å³ per atom, 3.45 g/cm³", "Neighbours: Ga1 has 4 S (1 at 2.22, 1 at 2.33 and 2 at 2.34 Å) [GaS₄ tetrahedron, angles 104 to 115°]. Ga2 has 4 S at 2.21 to 2.35 Å [GaS₄ tetrahedron, angles 106 to 115°]. S1 has 3 Ga (2 at 2.34 and 1 at 2.35 Å). S2 has 2 Ga at 2.21 and 2.22 Å (108° apart). S3 has 3 Ga (2 at 2.33 and 1 at 2.34 Å). The shortest Ga–Ga distance is 3.58 Å.", "Formation energy: −0.880 eV per atom, from α-Ga (space group Cmce) and orthorhombic S₈ (space group Fddd).", "Magnetism: no moments survive from a start with parallel spins.", "Band gap (LAK): 2.53 eV, direct, at Γ."]}, "run_times": {"this_calculation": ["VASP, LAK single point (10 atoms, 3×3×3 k-mesh, spin-polarised, light settings): 3.9 min on 4 vCPUs (AMD EPYC).", "VASP, LAK single point (10 atoms, 100 k-points): 2.5 min on 16 vCPUs (AMD EPYC).", "The learned potential PET-OMat, finite-difference Hessian to precondition DFT's relaxation (10 atoms): 9 s on 4 vCPUs (Intel Xeon).", "VASP, LAK relaxation (10 atoms, 3×3×3 k-mesh, 10 steps): 11 min on 16 vCPUs (AMD EPYC).", "VASP, LAK single point with band energies (10 atoms, 48 k-points, bands at 102 k-points): 4.7 min on 16 vCPUs (AMD EPYC).", "Together these used 5.2 vCPU-hours."]}}